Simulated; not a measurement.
{"material": "amorphous SiO₂/largely crystalline HfO₂ with an oxide layer of 50% Ce and 50% Li", "family": "dipole layers between amorphous silica and largely crystalline hafnia", "design": {"dopant": "Li", "codopant": "Ce", "share": 50}, "added_cations_1e14_per_cm2": {"Ce": 3.63, "Li": 3.63}, "method": "Learned potentials made this structure. NEP89 quenched the two films, and PET-MAD relaxed them, and then, with every mass set to 25 u, melted the middle of the stack at 5000 K, held it at 3200 K for 4.5 ps, cooled it to 1400 K in 9 ps and then to 100 K, and relaxed it. r²SCAN at 500 eV (PAW, Γ point, dipole correction) then relaxed it for up to 12 steps, towards 0.12 eV/Å. Atoms tagged 0 stayed where the potentials put them, and those tagged 2 moved as one body. The undoped stacks' and crystalline oxides' values were calculated beforehand in the DFT code, with the same PAW files. A threshold shift is the vacuum step of a blank, which is the same stack with a layer of HfO₂, less this stack's.", "check_against_measurements": "This method missed its check: for six elements, differences between mean shifts were 0.32 V off, where 0.25 was allowed and predicting no change gives 0.44. That supports a large change's direction, and not its size. The other quantities are unchecked. No measured shift was compared for Ce. No measured shift was compared for Li.", "limits": "There is no silicon channel, gate metal or fixed charge, and the layer was put at the interface by hand. The potentials have no explicit long-range electrostatics. PET-MAD's energies favour large dipoles more than r²SCAN's do, so it probably exaggerates differences between layers. The slab's free faces can set its gap. The melt's height is fixed by an assumed volume for each oxide, which the added thickness mostly repeats.", "note": "This is one small glass. Its step scatters from glass to glass by 0.6 to 1.2 V, depending on the layer, so only the mean of many is a prediction. A state's shares are as the DFT code divides it among the atoms, and another division would give other shares.", "zero_of_the_shifts": "The blank only adds HfO₂ to HfO₂, which should shift nothing, yet its vacuum step lies 0.26 ± 0.05 V from that of the stack with no layer, for an unknown cause. So the zero of these shifts is unsure by about that much, and those from the blank were mostly more negative than the measured ones.", "threshold_shift_of_all_cells_V": {"mean": -0.729, "standard_error": 0.064, "cells": 121, "mean_from_the_stack_with_no_layer": -0.467}, "r2SCAN": {"vacuum_step_hafnia_less_silica_eV": 0.548, "slab_gap_eV": 0.301, "highest_filled_state_shares": {"O": 0.95, "Si": 0.0, "Hf": 0.05, "Ce": 0.0, "Li": 0.0}, "lowest_empty_state_shares": {"O": 0.03, "Si": 0.0, "Hf": 0.0, "Ce": 0.97, "Li": 0.0}, "threshold_shift_V": -1.316, "largest_force_left_eV_per_angstrom": 0.075, "dopants": {"Ce": {"effective_coordination_number": 4.43, "oxygen_bond_angstrom": 2.189, "share_of_its_oxygens_on_Si": 0.63, "share_of_its_oxygens_on_Hf": 0.53}, "Li": {"effective_coordination_number": 3.6, "oxygen_bond_angstrom": 2.016, "share_of_its_oxygens_on_Si": 0.44, "share_of_its_oxygens_on_Hf": 0.81}}, "Si_O_Si_bridges": 38, "oxygens_on_one_Si": 20, "O_O_bonds": 0}, "structure_from_the_learned_potentials": {"cell_angstrom": [10.5, 10.5, 29.0], "elements": "O Si Si O O Si Si O O Si O O O O O O Si Si O O O O O Si O O O O O Si O O Si Si Si O O O O O Si O Si O O Si O Si O O O O O O Si Si Si O Si O Si O O O O O Si Si Si O O O O O Hf O O O O O Hf O Hf O Hf O O O O Hf O O O O O Hf O Hf Hf O Hf O O Hf Hf O O O O Hf O O Hf O O Hf Hf O Hf Hf O Hf Hf O O O Hf O O O O Hf O Hf O O Hf Hf O O O O O O O Ce O O Li Li Ce Ce O Li Ce O O O Li O O O", "tags": "100010010110110111110011000011111010011100101100100110011100101100100111222212212121221211222221122221211212112212211212111111212112211222111111111111111111111111", "positions_angstrom": [[3.924, 5.426, 12.836], [0.858, 0.258, 6.843], [0.683, 7.931, 6.495], [0.767, 7.976, 8.125], [6.929, 8.04, 14.791], [5.648, 7.048, 6.749], [1.409, 3.101, 6.908], [9.3, 7.688, 15.232], [6.904, 7.275, 5.697], [0.767, 3.025, 19.341], [2.263, 2.784, 15.444], [8.52, 2.298, 8.37], [4.743, 2.701, 11.79], [5.392, 0.154, 12.245], [2.857, 6.079, 8.215], [1.988, 8.877, 10.319], [1.552, 8.796, 13.319], [3.732, 2.614, 10.469], [9.769, 8.924, 9.72], [8.407, 8.123, 11.595], [10.346, 3.455, 6.65], [1.143, 9.414, 5.961], [2.246, 2.906, 11.051], [8.242, 8.95, 15.178], [4.306, 6.373, 6.094], [8.108, 4.556, 7.149], [7.948, 8.412, 7.782], [8.141, 2.042, 5.897], [6.62, 1.558, 10.37], [7.682, 2.625, 9.763], [6.872, 8.975, 9.781], [2.152, 5.741, 10.612], [5.042, 6.389, 12.069], [8.178, 8.204, 6.161], [6.021, 1.598, 11.914], [1.36, 10.481, 8.366], [1.685, 6.778, 5.967], [1.38, 4.64, 13.113], [4.742, 7.945, 12.37], [2.679, 9.824, 12.816], [8.206, 0.493, 6.451], [6.148, 6.028, 7.898], [9.653, 1.741, 11.602], [6.993, 0.261, 7.546], [10.169, 2.172, 13.052], [9.104, 9.426, 12.355], [1.627, 2.932, 8.495], [8.802, 3.104, 6.974], [0.219, 1.595, 10.39], [5.395, 8.51, 7.479], [6.852, 3.969, 9.4], [8.586, 2.856, 11.074], [4.713, 6.237, 10.435], [9.749, 0.4, 6.965], [2.838, 5.842, 6.621], [1.019, 2.95, 9.99], [8.339, 8.069, 9.918], [6.442, 5.97, 12.756], [6.639, 9.308, 8.214], [1.596, 1.596, 6.275], [2.459, 5.813, 13.409], [2.412, 4.269, 6.335], [6.636, 2.131, 13.313], [3.857, 1.082, 9.979], [9.667, 7.594, 5.972], [8.064, 9.692, 5.456], [3.434, 5.49, 9.674], [0.899, 9.18, 9.216], [7.376, 5.182, 8.466], [8.229, 6.42, 9.441], [0.039, 4.219, 10.112], [3.968, 3.935, 9.512], [4.478, 6.409, 21.733], [4.148, 8.159, 23.544], [2.999, 9.909, 23.118], [6.956, 4.659, 23.497], [7.772, 5.02, 15.621], [9.401, 8.162, 23.541], [6.999, 9.912, 21.538], [10.26, 6.244, 17.708], [0.335, 1.159, 22.011], [8.872, 0.318, 11.573], [5.592, 4.658, 22.019], [1.44, 8.817, 14.914], [3.002, 2.909, 23.115], [1.704, 4.664, 23.494], [4.733, 4.231, 15.521], [7.005, 6.403, 21.536], [5.584, 9.718, 17.797], [6.75, 9.805, 19.369], [4.475, 2.909, 21.725], [4.474, 9.912, 21.733], [9.726, 6.413, 21.728], [1.703, 1.159, 23.484], [9.4, 4.664, 23.544], [1.321, 10.001, 19.072], [0.071, 4.91, 15.629], [8.255, 6.41, 23.121], [5.59, 1.161, 22.022], [9.398, 1.155, 23.539], [8.253, 2.91, 23.126], [5.622, 8.107, 19.939], [1.75, 2.913, 21.531], [6.563, 2.715, 19.241], [7.9, 6.294, 14.156], [7.005, 2.91, 21.54], [0.013, 10.442, 17.742], [9.726, 2.913, 21.736], [2.757, 6.097, 17.553], [9.062, 1.193, 17.29], [9.72, 9.909, 21.723], [6.959, 8.159, 23.49], [9.129, 4.437, 17.035], [1.75, 9.906, 21.53], [1.754, 6.409, 21.531], [3.298, 2.376, 17.325], [6.503, 6.384, 19.283], [4.144, 1.164, 23.543], [0.546, 3.327, 14.586], [3.002, 6.408, 23.119], [4.251, 8.108, 15.735], [4.214, 6.184, 16.317], [3.919, 9.74, 16.861], [2.224, 3.352, 18.682], [4.197, 1.01, 15.784], [10.21, 2.914, 18.074], [0.341, 4.663, 22.016], [5.794, 6.066, 17.491], [1.706, 8.161, 23.488], [8.229, 5.285, 18.839], [5.056, 2.882, 17.942], [8.253, 9.909, 23.12], [6.956, 1.164, 23.498], [9.595, 6.69, 19.485], [0.374, 8.245, 19.844], [4.146, 4.655, 23.538], [0.339, 8.163, 22.013], [5.588, 8.161, 22.019], [5.83, 4.573, 19.918], [0.666, 1.437, 19.882], [2.91, 0.65, 18.179], [5.685, 1.039, 19.939], [7.992, 0.886, 18.96], [2.582, 6.054, 14.98], [8.482, 9.81, 13.788], [1.082, 7.224, 16.343], [2.267, 8.789, 17.717], [1.808, 7.208, 12.822], [8.366, 1.74, 14.159], [5.278, 8.576, 14.094], [0.16, 5.924, 11.363], [4.455, 2.65, 14.282], [9.334, 5.709, 12.877], [6.28, 4.16, 16.697], [3.916, 9.603, 11.087], [9.491, 2.452, 15.638], [0.151, 9.054, 12.539], [7.667, 2.995, 17.527], [2.286, 5.29, 19.233], [8.068, 7.935, 19.211], [0.365, 4.563, 19.919], [8.202, 10.123, 16.274]]}, "structure_after_r2SCAN": {"cell_angstrom": [10.5, 10.5, 29.0], "elements": "O Si Si O O Si Si O O Si O O O O O O Si Si O O O O O Si O O O O O Si O O Si Si Si O O O O O Si O Si O O Si O Si O O O O O O Si Si Si O Si O Si O O O O O Si Si Si O O O O O Hf O O O O O Hf O Hf O Hf O O O O Hf O O O O O Hf O Hf Hf O Hf O O Hf Hf O O O O Hf O O Hf O O Hf Hf O Hf Hf O Hf Hf O O O Hf O O O O Hf O Hf O O Hf Hf O O O O O O O Ce O O Li Li Ce Ce O Li Ce O O O Li O O O", "tags": "100010010110110111110011000011111010011100101100100110011100101100100111222212212121221211222221122221211212112212211212111111212112211222111111111111111111111111", "positions_angstrom": [[3.733, 5.439, 12.789], [0.858, 0.258, 6.843], [0.683, 7.931, 6.495], [0.767, 7.976, 8.125], [6.73, 7.891, 14.69], [5.648, 7.048, 6.749], [1.409, 3.101, 6.908], [9.109, 7.601, 15.142], [6.904, 7.275, 5.697], [0.452, 2.787, 19.33], [2.059, 2.647, 15.415], [8.52, 2.298, 8.37], [4.662, 2.665, 11.797], [5.31, 0.15, 12.245], [2.857, 6.079, 8.215], [1.932, 8.839, 10.349], [1.464, 8.739, 13.381], [3.666, 2.586, 10.467], [9.762, 8.937, 9.681], [8.449, 8.037, 11.537], [10.346, 3.455, 6.65], [1.143, 9.414, 5.961], [2.173, 2.856, 11.041], [8.008, 8.831, 15.081], [4.306, 6.373, 6.094], [8.108, 4.556, 7.149], [7.948, 8.412, 7.782], [8.141, 2.042, 5.897], [6.563, 1.56, 10.346], [7.654, 2.61, 9.753], [6.883, 8.97, 9.774], [2.037, 5.691, 10.578], [4.901, 6.34, 12.048], [8.178, 8.204, 6.161], [5.953, 1.585, 11.886], [1.36, 10.481, 8.366], [1.685, 6.778, 5.967], [1.162, 4.541, 12.996], [4.664, 7.905, 12.35], [2.626, 9.736, 12.874], [8.206, 0.493, 6.451], [6.148, 6.028, 7.898], [9.593, 1.643, 11.553], [6.993, 0.261, 7.546], [10.126, 2.013, 13.001], [9.039, 9.373, 12.332], [1.627, 2.932, 8.495], [8.802, 3.104, 6.974], [0.165, 1.532, 10.338], [5.395, 8.51, 7.479], [6.852, 3.969, 9.4], [8.551, 2.799, 11.074], [4.612, 6.218, 10.414], [9.749, 0.4, 6.965], [2.838, 5.842, 6.621], [0.96, 2.902, 9.966], [8.349, 8.069, 9.868], [6.292, 5.855, 12.694], [6.639, 9.308, 8.214], [1.596, 1.596, 6.275], [2.239, 5.706, 13.334], [2.412, 4.269, 6.335], [6.57, 2.066, 13.301], [3.803, 1.06, 9.971], [9.667, 7.594, 5.972], [8.064, 9.692, 5.456], [3.347, 5.455, 9.678], [0.899, 9.18, 9.216], [7.376, 5.182, 8.466], [8.255, 6.406, 9.407], [-0.054, 4.148, 10.045], [3.91, 3.908, 9.521], [3.985, 6.168, 21.565], [3.655, 7.918, 23.376], [2.507, 9.668, 22.95], [6.464, 4.418, 23.329], [7.537, 4.868, 15.543], [8.908, 7.921, 23.373], [6.507, 9.671, 21.37], [9.875, 6.036, 17.606], [-0.157, 0.918, 21.843], [8.785, 0.239, 11.51], [5.1, 4.417, 21.851], [1.394, 8.742, 14.983], [2.51, 2.668, 22.947], [1.212, 4.423, 23.326], [4.551, 4.08, 15.279], [6.513, 6.162, 21.368], [5.106, 9.513, 17.627], [6.281, 9.573, 19.205], [3.983, 2.668, 21.557], [3.981, 9.671, 21.565], [9.234, 6.172, 21.56], [1.21, 0.918, 23.316], [8.908, 4.423, 23.376], [0.929, 9.741, 18.993], [-0.205, 4.762, 15.552], [7.763, 6.168, 22.953], [5.098, 0.92, 21.854], [8.906, 0.914, 23.371], [7.761, 2.669, 22.958], [5.156, 7.868, 19.758], [1.257, 2.672, 21.363], [6.154, 2.474, 19.083], [7.726, 6.152, 14.113], [6.513, 2.669, 21.372], [-0.362, 10.142, 17.636], [9.233, 2.672, 21.568], [2.435, 5.837, 17.468], [8.758, 1.003, 17.252], [9.227, 9.668, 21.555], [6.466, 7.918, 23.322], [8.85, 4.213, 16.982], [1.257, 9.665, 21.363], [1.262, 6.168, 21.363], [2.882, 2.152, 17.291], [6.077, 6.142, 19.164], [3.652, 0.923, 23.376], [0.344, 3.188, 14.553], [2.51, 6.167, 22.951], [3.98, 7.816, 15.642], [3.9, 5.914, 16.215], [3.444, 9.452, 16.687], [1.927, 3.12, 18.696], [3.877, 0.726, 15.6], [9.95, 2.685, 17.983], [-0.152, 4.422, 21.849], [5.497, 5.812, 17.333], [1.214, 7.92, 23.32], [7.826, 5.044, 18.737], [4.71, 2.634, 17.664], [7.761, 9.668, 22.952], [6.464, 0.922, 23.331], [9.136, 6.486, 19.356], [-0.068, 8.01, 19.687], [3.654, 4.414, 23.37], [-0.153, 7.922, 21.845], [5.096, 7.919, 21.851], [5.363, 4.323, 19.737], [0.26, 1.163, 19.749], [2.464, 0.381, 17.99], [5.228, 0.827, 19.753], [7.566, 0.654, 18.826], [2.262, 5.816, 14.922], [8.293, 9.715, 13.711], [0.788, 6.983, 16.308], [1.912, 8.464, 17.685], [1.611, 7.153, 12.829], [8.251, 1.422, 14.128], [5.049, 8.415, 14.132], [-0.013, 5.854, 11.302], [4.369, 2.328, 14.332], [9.186, 5.626, 12.828], [6.049, 4.032, 16.566], [3.845, 9.576, 11.123], [9.303, 2.269, 15.564], [0.09, 9.132, 12.613], [7.358, 2.784, 17.405], [1.894, 5.175, 19.253], [7.616, 7.72, 19.069], [-0.039, 4.336, 19.781], [7.862, 10.017, 16.146]]}, "run_times": ["melt and quench of 2 cells with the learned potential PET-MAD, 64 runs (162 atoms): 2,129 to 5,358 s each on 4 vCPUs (AMD EPYC, Intel Xeon).", "r²SCAN relaxation, 128 runs (162 atoms): 332 to 5,263 s each on 16 vCPUs (AMD EPYC, Intel Xeon).", "HSE06 single point, 4 runs (162 atoms): 456 to 1,578 s each on 16 vCPUs (AMD EPYC, Intel Xeon)."]}